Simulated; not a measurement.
{"formula": "FeSi", "space_group": "P2_13", "property": "the optical frequencies, with the atoms that move in each", "method": {"name": "lattice dynamics at Γ, starting from the crystal as relaxed in revPBE+D3", "program": "our DFT code", "run_in": "revPBE+D3", "as_run": ["Our DFT code calculated the vibrations at Γ by perturbation theory in revPBE+D3, for the relaxed crystal."], "in_general": "The harmonic frequencies at the zone centre of the primitive cell are calculated in the ground state's own method and magnetic order, for a metal or an insulator. They leave out the longitudinal shift, anharmonicity and the rest of the zone, so they can't show that a crystal is stable. Against 15 or more crystals' measurements, r²SCAN's and HSE06's highest frequency was typically 2 or 3% off, more if soft. Our DFT code gives the force constants, or VASP the forces on displaced atoms, from which our own scripts take them. The scripts impose the crystal's symmetry and the acoustic sum rule, and find the modes."}, "notes": ["Our DFT code calculated the vibrations at Γ by perturbation theory in revPBE+D3, for the relaxed crystal."], "structure": {"cell": {"a": 4.377}, "sites": [["Fe", "4a", 0.1117, 0.1117, 0.1117], ["Si", "4a", 0.4082, 0.4082, 0.4082]], "relaxed_in": "revPBE+D3", "starting_structure": "a calculated one from the Materials Project"}, "values": {"lowest_optical_vibration_at_Γ_in_cm⁻¹": 222, "highest_vibration_at_Γ_without_the_longitudinal_shift_in_cm⁻¹": 501}, "notes_on_the_results": {"notes": ["Optical vibrations at Γ in cm⁻¹, each with the element that has the largest share of its kinetic energy: 222 (×2, 58% Fe), 251 (×3, 66% Fe), 264 (99% Fe), 315 (×3, 64% Fe), 371 (×2, 58% Si), 371 (×3, 51% Si), 397 (×3, 65% Si), 431 (99% Si), 501 (×3, 81% Si). In a polar crystal these are the transverse frequencies.", "Each element's frequency in cm⁻¹, if one of its atoms moved in every primitive cell, all in step, with the other atoms held, as a root mean square over sites and directions: Fe 299 and Si 374. The root mean square of all the frequencies at Γ, with the three acoustic ones as zero, is 339 cm⁻¹."]}, "run_times": {"this_calculation": ["Our DFT code, revPBE+D3 DFPT Γ-point phonons with their ground state (8 atoms, 432 k-points): 64 s on 16 vCPUs (Intel Xeon)."]}}